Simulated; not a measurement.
{"formula": "NiCrO(PO4)", "space_group": "C2/c", "property": "effective masses", "method": {"name": "r²SCAN+U without spin–orbit coupling or phonons, as the bare bands' conductivity masses, averaged over each edge's carriers at 300 K", "program": "The DFT code and BoltzTraP2 26.3.1", "known_error": "We have no test on magnets, whose masses depend strongly on the functional and the U."}, "notes": ["A carrier's mass is the harmonic mean over directions.", "The distance to the next band is the least at one k-point, among the states within 0.1 eV of the edge.", "A density-of-states mass is that of one band with both spins which would hold as many carriers.", "The moments are held in their order, which a real crystal may have lost at 300 K. Another order, even of nearly the same energy, can halve or double a heavy mass.", "These masses can depend strongly on the U, and with the same U two codes differed by a quarter in one of our tests. Real carriers in such a crystal may hop as small polarons, which are left out.", "Coordinates of k are in the reciprocal axes of the conventional cell.", "The remaining notes are on the crystal's structure and ground state.", "In our tests on oxides, the gap in r²SCAN with a U missed measured ones by 0.5 eV on average, and was about as often too wide as too narrow.", "r²SCAN+U can choose the wrong magnetic order, or give one to a crystal that really has none."], "caution": "Some of these results are doubtful; see the notes after them.", "values": {"electron_mass_mₑ": 1.4, "electron_masses_by_direction_mₑ": {"at 5° from [10−1]": 0.63, "along b": 2.4, "at 9° from [101]": 7.0}, "electron_density_of_states_mass_mₑ": 1.3, "effective_density_of_conduction_states_at_300_K_per_cm3": 3.8e+19, "conduction_bottom_at": "zone-boundary point k = (0, 1, 0)", "distance_to_the_next_conduction_band_of_its_spin_eV": 0.36, "distance_to_the_conduction_bottom_of_the_other_spin_eV": 1.07, "hole_mass_mₑ": 2.5, "hole_masses_by_direction_mₑ": {"at 10° from [101]": 1.2, "along b": 4.3, "at 6° from [10−1]": 9.1}, "hole_density_of_states_mass_mₑ": 2.1, "effective_density_of_valence_states_at_300_K_per_cm3": 7.4e+19, "valence_top_at": "zone-boundary point k = (0, 1, 0)", "distance_to_the_next_valence_band_of_its_spin_eV": 0.39, "distance_to_the_valence_top_of_the_other_spin_eV": 0.19}, "structure": {"cell": {"a": 7.515, "b": 7.532, "c": 7.095, "beta": 121.72}, "sites": [["Ni", "4a", 0, 0, 0], ["Cr", "4c", 0.25, 0.25, 0], ["P", "4e", 0, 0.3778, 0.25], ["O", "4e", 0, 0.8623, 0.25], ["O", "8f", 0.0672, 0.2552, 0.1259], ["O", "8f", 0.1874, 0.4977, 0.4005]], "relaxed_in": "r²SCAN+U (U = 2.4 eV on Ni and 1 eV on Cr)", "starting_structure": "a calculated one from the Materials Project"}, "ground_state": {"method": "r²SCAN+U", "program": "dft", "energy_above_hull_meV_per_atom": 0, "magnetic_order": "ferrimagnetic"}, "notes_on_the_results": {"notes": ["HSE06 puts a band edge in another valley, so the masses may differ from these.", "HSE06 puts the valence top in the other spin, so the holes' masses may differ from these.", "The remaining notes are on the crystal's structure and ground state.", "In rougher runs, whose k-points may differ, another magnetic order lies only 1.0 meV per Ni or Cr atom above the one that is given, and has a gap in r²SCAN+U that is about 0.5 eV wider."]}, "run_times": {"this_property": ["r²SCAN+U single point with band energies, 5 runs (16 atoms, 256 k-points, spin-polarised): from 13 s (bands at 97 k-points) to 38 s (bands at 320 k-points) on 16 vCPUs (AMD EPYC), summing to 2.4 min.", "BoltzTraP2, band interpolation and Boltzmann transport (16 atoms, 5 bands, 622 irreducible k-points): 11 s on 4 vCPUs (AMD EPYC).", "Together these used 39 vCPU-minutes."]}}